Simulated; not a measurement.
{"formula": "Sr2RhTaO6", "space_group": "Fm-3m", "property": "large polarons", "method": {"name": "r²SCAN, by Fröhlich's model and Feynman's solution of it, from the band masses, the Born charges and the vibrations at Γ", "program": "dft", "known_error": "In our tests on six simple semiconductors and halides, the electrons' coupling lay within 20% of the value that follows from measurements in five (listed by Devreese, arXiv:cond-mat/0004497) and was half of it in CuCl (whose measured phonon we took from memory), and holes, edges of d or f bands and compounds of Pb, Bi or Po weren't tested."}, "notes": ["Spin–orbit coupling is left out. Where an edge is made of the levels of Ta, other than s levels, it can change that carrier's mass severalfold, and the other values change with the mass.", "Masses are in electron masses, at the polar phonons' energy from each band edge, and α is the Fröhlich coupling. The model leaves out short-range forces, which can trap a carrier whatever its α.", "The remaining notes are on the crystal's structure and ground state.", "In our tests on compounds of Rh, Ir, Pd, Pt or Au with oxygen or a halogen, the gap in r²SCAN was typically 30 to 50% narrower than HSE06's, which may itself be too wide."], "caution": "Some of these results are doubtful; see the notes after them.", "structure": {"cell": {"a": 7.953}, "sites": [["Sr", "8c", 0.25, 0.25, 0.25], ["Rh", "4a", 0, 0, 0], ["Ta", "4b", 0.5, 0.5, 0.5], ["O", "24e", 0.2529, 0, 0]], "relaxed_in": "r²SCAN", "starting_structure": "a calculated one from the Alexandria database"}, "values": {"electron_frohlich_coupling": null, "electron_polaron_binding_meV": null, "electron_polaron_mass_m_e": null, "hole_frohlich_coupling": null, "hole_polaron_binding_meV": null, "hole_polaron_mass_m_e": null, "mean_longitudinal_polar_phonon_meV": null}, "ground_state": {"method": "r²SCAN", "program": "dft", "energy_above_hull_meV_per_atom": 9, "magnetic_order": "none"}, "notes_on_the_results": {"notes": ["A vibration at Γ is imaginary, at 126i cm⁻¹, so the crystal would distort. That vibration's kinetic energy is 100% O.", "ε∞ is 5.56. What follows is for the undistorted crystal, and leaves out any vibration that stays imaginary with the long wave's own field. By the others, 1/ε∞ − 1/ε₀, as a mean over directions, is 0.139. The longitudinal polar modes that screen most lie between 18 and 98 meV. One mean stands for them only roughly. Of all this, only ε∞ counts as a value.", "Electrons, at Γ: the conductivity mass is 0.46, and α uses ⟨√m⟩² = 0.75, over 2 bands. Summed over the polar modes, α is 1.94, and with a mean phonon of 58 meV the length √(ħ/2mω) is 9.3 Å. The polaron is bound by 117 meV, and its mass is 0.72. With the band's anisotropy, the coupling is taken to add to the polaron's mass as α = 2.24 would in a round band. The bands' mixing, which is left out, would make the polaron heavier. By direction and band, the masses run from about 0.22 to 9.5 or more, so one mass stands for them only roughly. At 0.79 Å⁻¹ from this edge the band is still within 0.01 eV of it, where even the heaviest fitted mass would put it 0.25 eV away. So the band is flatter along that way than the model takes it to be, or has another valley there, and these carriers' values are rough. None of these numbers for the electrons counts as a value, since the crystal would distort.", "Holes, at X: the conductivity mass is 1.9, and α uses ⟨√m⟩² = 2.7, over 2 bands. Summed over the polar modes, α is 3.65, and with a mean phonon of 58 meV the length √(ħ/2mω) is 5.0 Å. The polaron is bound by 225 meV, and its mass is 5.3. With the band's anisotropy, the coupling is taken to add to the polaron's mass as α = 4.24 would in a round band. The bands' mixing, which is left out, would make the polaron heavier. By direction and band, the masses run from about 1.1 to 87 or more, so one mass stands for them only roughly. So heavy a carrier, with so short a length, may really be a small polaron, which this model doesn't describe. None of these numbers for the holes counts as a value, since the crystal would distort.", "The remaining notes are on the crystal's structure and ground state.", "The crystal lies 9 meV per atom above another structure of this formula, one from our own calculations in space group P2_1/c."]}, "run_times": {"this_property": ["r²SCAN DFPT Γ-point phonons, permittivity and Born charges with their ground state (10 atoms, 5×5×5 k-mesh, further k-points of its own for the field's response): 58 s on 16 vCPUs (Intel Xeon).", "r²SCAN single point with band energies, 2 runs (10 atoms, 4×4×4 k-mesh): 8 s (bands at 49 k-points) and 15 s (bands at 56 k-points) on 4 vCPUs.", "Together these used 17 vCPU-minutes."]}}